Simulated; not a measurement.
{"formula": "AlSb", "space_group": "F-43m", "property": "the optical frequencies, with the atoms that move in each", "method": {"name": "lattice dynamics at Γ, starting from the crystal as relaxed in RPBE", "program": "our DFT code", "run_in": "RPBE", "as_run": ["Our DFT code calculated the vibrations at Γ by perturbation theory in RPBE, for the relaxed crystal."], "in_general": "The harmonic frequencies at the zone centre of the primitive cell are calculated in the ground state's own method and magnetic order, for a metal or an insulator. They leave out the longitudinal shift, anharmonicity and the rest of the zone, so they can't show that a crystal is stable. Against 15 or more crystals' measurements, r²SCAN's and HSE06's highest frequency was typically 2 or 3% off, more if soft. Our DFT code gives the force constants, or VASP the forces on displaced atoms, from which our own scripts take them. The scripts impose the crystal's symmetry and the acoustic sum rule, and find the modes."}, "notes": ["Our DFT code calculated the vibrations at Γ by perturbation theory in RPBE, for the relaxed crystal."], "values": {"lowest_optical_vibration_at_Γ_in_cm⁻¹": 299, "highest_vibration_at_Γ_without_the_longitudinal_shift_in_cm⁻¹": 299}, "structure": {"cell": {"a": 6.277}, "sites": [["Al", "4a", 0, 0, 0], ["Sb", "4c", 0.25, 0.25, 0.25]], "relaxed_in": "RPBE", "starting_structure": "a measured one from the Crystallography Open Database"}, "notes_on_the_results": {"notes": ["Optical vibrations at Γ in cm⁻¹: 299 (×3). Its kinetic energy is 82% Al and 18% Sb. In a polar crystal these are the transverse frequencies.", "Each element's frequency in cm⁻¹, if one of its atoms moved in every primitive cell, all in step, with the other atoms held, as a root mean square over sites and directions: Al 270 and Sb 127. The root mean square of all the frequencies at Γ, with the three acoustic ones as zero, is 211 cm⁻¹."]}, "run_times": {"this_calculation": ["Our DFT code, RPBE DFPT Γ-point phonons with their ground state (2 atoms, 7×7×7 k-mesh): 3 s on 4 vCPUs (Intel Xeon)."]}}